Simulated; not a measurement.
{"formula": "Na2V(SO4)F3", "space_group": "P-1", "property": "refractive index and optical absorption", "method": {"name": "r²SCAN+U by independent particles, moved to HSE06's gap, without excitons, local fields, phonons or spin–orbit coupling", "program": "dft", "known_error": "We have no test on magnets, and in our tests on 54 other crystals with direct gaps over 1.2 eV, it missed the refractive index measured below the gap by 3% on average."}, "notes": ["In a magnet one shift for all transitions is crude, and those within an ion's own shell, which colour many such crystals, are missing.", "The onsets share the error of HSE06's gap. In our tests on seven magnetic oxides of Ti or V, HSE06's gap was 0.9 to 2.2 eV wider than the measured one.", "Coordinates of k are in the reciprocal axes of the conventional cell.", "The remaining notes are on the crystal's structure and ground state.", "In our tests on oxides, the gap in r²SCAN with a U missed measured ones by 0.5 eV on average, and was about as often too wide as too narrow.", "r²SCAN+U can choose the wrong magnetic order, or give one to a crystal that really has none."], "caution": "Some of these results are doubtful; see the notes after them.", "values": {"refractive_index_at_long_wavelengths": 1.54, "electronic_permittivity": 2.36, "refractive_index_at_589_nm": 1.55, "refractive_index_at_589_nm_by_polarisation": {"at 52° from c": 1.53, "at 37° from a": 1.55, "at 43° from b": 1.57}, "birefringence_at_long_wavelengths": 0.039, "birefringence_at_589_nm": 0.043, "abbe_number": 61, "onset_of_direct_absorption_at_1_per_μm_eV": 4.72, "onset_above_band_gap_eV": 1.23, "onset_of_direct_absorption_at_10_per_μm_eV": 5.67, "direct_absorption_at_589_nm_per_μm": 0, "efficiency_of_an_ideal_solar_cell_0.5_μm_thick_by_direct_absorption_percent": 0.1}, "structure": {"cell": {"a": 6.336, "b": 6.408, "c": 7.411, "alpha": 66, "beta": 89.4, "gamma": 85.65}, "sites": [["Na", "2i", 0.2945, 0.3191, 0.2004], ["Na", "2i", 0.4647, 0.2244, 0.7139], ["V", "1a", 0, 0, 0], ["V", "1g", 0, 0.5, 0.5], ["S", "2i", 0.228, 0.7084, 0.7735], ["O", "2i", 0.0472, 0.7068, 0.6466], ["O", "2i", 0.1276, 0.7335, 0.9508], ["O", "2i", 0.3593, 0.8965, 0.6683], ["O", "2i", 0.355, 0.4885, 0.8491], ["F", "2i", 0.0781, 0.2263, 0.7333], ["F", "2i", 0.2651, 0.0218, 0.1066], ["F", "2i", 0.2871, 0.4956, 0.4231]], "relaxed_in": "r²SCAN+U (U = 1 eV on V)", "starting_structure": "a calculated one from the Materials Cloud three-dimensional crystals database, as copied in the data set Massive Atomic Diversity"}, "ground_state": {"method": "r²SCAN+U", "program": "dft", "energy_above_hull_meV_per_atom": 0, "magnetic_order": "ferrimagnetic"}, "notes_on_the_results": {"notes": ["Every transition is moved up by 1.76 eV, which makes the least direct gap 3.60 eV, as in HSE06. The band gap in HSE06 is 3.49 eV, and without a phonon or the flip of a spin nothing is absorbed between the two.", "The transition across r²SCAN+U's least direct gap, at a point near k = (0.5, 0.33, 0.3), is forbidden or nearly so: its Kane energy 2|p|²/m is under 0.01 eV. No transition at that point up to 3.0 eV higher has a mean Kane energy of 1 eV.", "Direct absorption that is under 1 per μm, but can still matter in a thick piece, begins at the least direct gap of 3.60 eV.", "Some polarisation reaches 1 per μm at 4.70 eV, but from 5.23 to 5.40 eV none does, and only at 6.90 eV do they all. The first polarisation lies at 51° from c and the last at 13° from a, 87° apart. In between, the strongest absorption falls back to 0.00 per μm, at 4.89 eV.", "Up to 11 eV, the mean ε₂, smoothed, has peaks of 0.41 at 5.7 eV, 0.85 at 7.4 eV, 1.2 at 8.9 eV and 1.7 at 10.1 eV.", "A weaker band lies below the main absorption, and the onset at 1 per μm may be either's.", "The remaining notes are on the crystal's structure and ground state.", "Its opposed V moments are equal, as in an antiferromagnet, and it counts as ferrimagnetic only because no symmetry relates their sites."]}, "run_times": {"this_property": ["HSE06 single point with band energies (22 atoms, 32 k-points, bands at 6 k-points, spin-polarised): 1.8 min on 16 vCPUs (AMD EPYC).", "r²SCAN+U single point with independent-particle optics, 2 runs (22 atoms, 160 k-points, spin-polarised): 1.7 min (1 k-point for the optics, 41 empty bands) and 26 min (72 empty bands) on 16 vCPUs (AMD EPYC).", "Together these used 7.8 vCPU-hours."]}}